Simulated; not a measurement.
{"formula": "Sr3SnS4", "space_group": "I4/mmm", "property": "surface energy and band edges", "of": {"face": "(0 0 1)", "terminations": ["SrSnS2, with Sr2S2 at 2.99 Å beneath it as cut", "Sr2S2, with SrSnS2 at 2.99 Å beneath it as cut"]}, "method": {"name": "r²SCAN+rVV10 on a slab, with HSE06 for the band edges that are marked so", "program": "dft", "known_error": "In our tests on ten faces, ionisation energies were on average 0.4 eV off in HSE06 and 0.8 in r²SCAN, and up to 1.1 and 1.7 too low (MgO), and seven faces' affinities 0.3 and 0.4 eV off on average, and up to 0.9 and 1.2; the surface energy is untested."}, "notes": ["The band edges are the crystal's own, and leave out the face's states in the gap, which either side may hold.", "The cut breaks 8.4 Sr–S (2.99 to 3.01 Å) and 2.8 Sn–S (2.97 Å) bonds per nm², for the two new faces together.", "The slab's two sides differ, so its energy and stress are their means, and any pair of numbers is in the order of the terminations.", "The slab is bare and stoichiometric. A learned potential (PET-OMat) chose its cut and starting positions, from which r²SCAN+rVV10 relaxed it, with its middle held. A reconstruction may have been missed.", "The remaining notes are on the crystal's structure and ground state.", "The gap in r²SCAN+rVV10 is typically 20 to 30% too narrow, by our tests.", "With spin–orbit coupling a gap in r²SCAN+rVV10 is usually too narrow, so it needn't be nearer the real one than the gap without."], "caution": "Some of these results are doubtful; see the notes after them.", "values": {"mean_surface_energy_J_per_m2": null, "ionisation_energy_eV": [4.03, 3.04], "electron_affinity_eV": [2.9, 1.91], "ionisation_energy_hse06_eV": [4.15, 3.17], "electron_affinity_hse06_eV": [2.73, 1.75], "filled_surface_states_above_valence_top_eV": 0.25, "mean_tensile_surface_stress_averaged_over_directions_N_per_m": 0.7, "outer_atoms_move_out_from_slab_middle_A": [{"Sn": -0.2, "Sr": 0.01, "S": -0.07}, {"S": 0.01, "Sr": -0.05}]}, "structure": {"cell": {"a": 5.963, "c": 11.948}, "sites": [["Sr", "2a", 0, 0, 0], ["Sr", "4d", 0, 0.5, 0.25], ["Sn", "2b", 0, 0, 0.5], ["S", "4c", 0, 0.5, 0], ["S", "4e", 0, 0, 0.2518]], "relaxed_in": "r²SCAN+rVV10", "starting_structure": "a calculated one from the Alexandria database", "slab": {"atoms": 32, "thickness_A": 23.9, "surface_cell": {"a": 5.96, "b": 5.96, "gamma": 90.0}}}, "ground_state": {"method": "r²SCAN+rVV10", "program": "dft", "energy_above_hull_meV_per_atom": 32, "magnetic_order": "none"}, "notes_on_the_results": {"notes": ["Relaxed in a learned potential, the crystal would itself distort in this face's cell. That may have lowered the surface energy by up to 0.06 J/m², so it isn't given as a value. The slab's free planes may have distorted too, so its other values are less sure.", "The values leave out spin–orbit coupling, which takes the crystal's gap from 1.13 to 1.03 eV, and can move both band edges."]}, "run_times": {"this_property": ["The learned potential PET-OMat, first guess at the structure, which DFT may not use (8 atoms): 9 s on 4 vCPUs (AMD EPYC).", "The learned potential PET-OMat, screening and relaxations of candidate slabs, 3 runs (at most 128 atoms): from 37 s (1 face) to 1.8 min (12 faces) on 16 vCPUs, summing to 3.6 min.", "r²SCAN+rVV10 single point, 14 runs (cell with vacuum): from 12 s (32 atoms, 16 k-points) to 46 s (64 atoms, 8 k-points) on 16 vCPUs (AMD EPYC), summing to 5.6 min.", "r²SCAN+rVV10 single point, 9 runs: from 11 s (8 atoms, 80 k-points) to 31 s (24 atoms, 9 k-points, cell with vacuum) on 4 vCPUs (AMD EPYC), summing to 3.0 min.", "r²SCAN+rVV10 relaxation in a fixed cell, 10 runs (cell with vacuum): from 12 s (24 atoms, 9 k-points, 5 steps) to 87 s (64 atoms, 6 k-points, 9 steps) on 16 vCPUs (AMD EPYC), summing to 5.7 min.", "r²SCAN+rVV10 single point with band energies, 5 runs (cell with vacuum): from 27 s (32 atoms, 16 k-points, bands at 17 k-points) to 1.8 min (64 atoms, 6 k-points, bands at 17 k-points) on 16 vCPUs (AMD EPYC), summing to 5.5 min.", "r²SCAN+rVV10 single point with band energies, 2 runs (8 atoms, bands at 1 k-point): 6 s (75 k-points) and 7 s (32 k-points) on 4 vCPUs (AMD EPYC).", "HSE06 single point with band energies (8 atoms, 75 k-points, bands at 4 k-points): 21 s on 16 vCPUs (AMD EPYC).", "HSE06 single point, 5 runs (cell with vacuum): from 28 s (24 atoms, 9 k-points) to 93 s (48 atoms, 4 k-points) on 16 vCPUs (AMD EPYC), summing to 4.5 min.", "Together these used 7.0 vCPU-hours.", "These runs were for 5 cuts of its faces together."]}}